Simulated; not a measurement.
{"formula": "LuSeI", "space_group": "Pmmn", "property": "electric field gradients and quadrupole couplings", "method": {"name": "r²SCAN+rVV10", "program": "dft", "known_error": "In our tests on 74 crystals, 83 quadrupole couplings of various elements lay typically 10% from the measured ones, and within 25% four times in five, though small ones can be far off."}, "notes": ["The gradients are for atoms at rest. Vzz is the tensor's principal value of largest size. A coupling is the size of eQVzz/h, for the isotope's tabulated quadrupole moment Q (Stone, IAEA, INDC(NDS)-0833, 2021).", "Spin–orbit coupling is left out, which can move the gradients at and beside Lu and I. In our tests it moved some heavy elements' by next to nothing, and Bi's in Bi₂Se₃ by over half.", "The remaining notes are on the crystal's structure and ground state.", "The gap in r²SCAN+rVV10 is typically 20 to 30% too narrow, by our tests.", "With spin–orbit coupling a gap in r²SCAN+rVV10 is usually too narrow, so it needn't be nearer the real one than the gap without."], "structure": {"origin_choice": 2, "cell": {"a": 4.11, "b": 5.523, "c": 8.805}, "sites": [["Lu", "2a", 0.25, 0.25, 0.1227], ["Se", "2b", 0.25, 0.75, 0.0932], ["I", "2b", 0.25, 0.75, 0.6341]], "relaxed_in": "r²SCAN+rVV10", "starting_structure": "a calculated one, made by putting other elements into a structure from the Materials Project or the Crystallography Open Database and relaxing it with the learned potential PET-OMat"}, "values": {"sites": {"Lu": {"Vzz_1e21_V_per_m2": 1.77, "asymmetry": 0.59, "isotope": "175Lu", "quadrupole_coupling_size_MHz": 149, "highest_NQR_line_MHz": 30.8}, "Se": {"Vzz_1e21_V_per_m2": 2.07, "asymmetry": 0.4}, "I": {"Vzz_1e21_V_per_m2": -15.5, "asymmetry": 0.14, "Vzz_axis": "along b", "isotope": "127I", "quadrupole_coupling_size_MHz": 259, "highest_NQR_line_MHz": 77.3}}}, "ground_state": {"method": "r²SCAN+rVV10", "program": "dft", "energy_above_hull_meV_per_atom": 0, "magnetic_order": "none"}, "notes_on_the_results": {"notes": ["By Löwdin's projections, I's p orbital along the axis of Vzz holds 1.83 electrons, and the two across it 1.72 each on average. These counts move charge from anions to cations, so they compare only between sites with like neighbours, and to about 0.03 electron. In our tests an imbalance of under 0.2 electron followed the gradient poorly."]}, "run_times": {"this_property": ["r²SCAN+rVV10 single point with electric field gradients (6 atoms, 180 k-points): 34 s on 4 vCPUs (Intel Xeon).", "r²SCAN+rVV10 single point (6 atoms, 180 k-points): 38 s on 4 vCPUs (Intel Xeon).", "Together these used 4.8 vCPU-minutes."]}}